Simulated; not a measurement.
{"material": "amorphous Hf₀.₈Si₀.₂O₂ on GaAs", "family": "amorphous insulators on silicon, germanium and other cubic channels", "design": {"channel": "GaAs", "host": "Hf", "guest": "Si", "share": 0.2, "nitrogen": 0}, "what": "one cell of amorphous Hf₀.₈Si₀.₂O₂", "formula": "Hf28O70Si7", "method": "Quenched from the melt with the learned potential PET-MAD, which also gave the vibrations, and relaxed with its cell in r²SCAN (our DFT code). The gap with vibrations is from one snapshot, so its difference from the gap at rest is noisy. A gap is at Γ. It passes over one filled level for every 20 anions, and up to as many empty ones that are spread over fewer than ten atoms. The optical permittivity is from r²SCAN in VASP.", "check_against_measurements": {"summary": "This method failed its check, against internal photoemission from one group on 12 channels and photoemission from seven groups on silicon. Between channels, a change in the insulator's conduction edge over the channel's valence edge was 0.68 eV off (root mean square), where 0.5 was allowed and predicting no change gives 0.70. A change of insulator was 0.69 eV off for electrons, against 0.64, and 0.87 for holes, against 0.92. Without silica, both were about twice as far off as predicting no change. Against internal photoemission, the conduction edges of insulators other than silica lay 0.5 eV too low on silicon, on average, and 0.5 eV too high on germanium. Barriers for holes were 0.7 eV too high on average, and Al₂O₃'s and HfO₂'s on silicon 0.9 to 2.3 eV too high. Nine of the alloy channels weren't compared, SiGe among them. The channel's gap, which the barrier for electrons subtracts, is unchecked, as are the density, the permittivity and the bonds.", "properties": {}}, "caveats": ["By our own rule, a cell is partly crystallised if its cations' strongest Bragg peak is over half a perfect crystal's. Glassy ones have 0.15 to 0.4 of it, and some lie between.", "The hybrid's gaps of these glasses can miss those of real films by about 2 eV either way. Silica's is 9.9 eV against a measured 8.9 (Afanas'ev and Stesmans, 2000)."], "quench_ps": 14.1, "partly_crystallised": false, "density_g_cm3": 7.27, "optical_permittivity_zz": 3.498, "gap_ev": {"r2scan": 4.672, "hse06": 5.751, "dielectric_dependent_pbe0": 6.853, "dielectric_dependent_pbe0_with_vibrations": 6.481}, "cations": {"Hf": {"anions_around": 6.429, "median_bond_angstrom": 2.122}, "Si": {"anions_around": 4.143, "median_bond_angstrom": 1.64}}, "largest_force_left_ev_angstrom": 0.015, "structure_from_learned_potential": {"lattice_angstrom": [[11.337, 0.0, 0.0], [0.0, 11.337, 0.0], [0.0, 0.0, 11.337]], "sites_fractional": [["Hf", 0.4072, 0.0548, 0.6535], ["O", 0.9796, 0.2252, 0.0098], ["Hf", 0.592, 0.5476, 0.2876], ["Si", 0.384, 0.7438, 0.758], ["Hf", 0.7934, 0.8949, 0.8856], ["O", 0.9336, 0.3161, 0.4402], ["O", 0.4648, 0.9609, 0.4965], ["Hf", 0.9714, 0.8529, 0.1474], ["Si", 0.9497, 0.4449, 0.4993], ["O", 0.6994, 0.7207, 0.2791], ["Hf", 0.5095, 0.6719, 0.9735], ["O", 0.7473, 0.6084, 0.7296], ["O", 0.8247, 0.7096, 0.5247], ["O", 0.8184, 0.0664, 0.2924], ["O", 0.4452, 0.1051, 0.9837], ["O", 0.3128, 0.0128, 0.3409], ["O", 0.5679, 0.4603, 0.6432], ["Hf", 0.3513, 0.5051, 0.1172], ["O", 0.051, 0.4901, 0.589], ["O", 0.7923, 0.8693, 0.709], ["O", 0.8639, 0.5695, 0.9052], ["Hf", 0.6733, 0.5689, 0.564], ["O", 0.1144, 0.2156, 0.6063], ["Hf", 0.1811, 0.6195, 0.6388], ["Hf", 0.2044, 0.0612, 0.1995], ["O", 0.4196, 0.8606, 0.6815], ["Si", 0.0979, 0.0748, 0.6147], ["O", 0.6018, 0.3209, 0.8787], ["O", 0.6873, 0.7374, 0.9281], ["O", 0.884, 0.0444, 0.9244], ["O", 0.3091, 0.9192, 0.1202], ["O", 0.2665, 0.4663, 0.684], ["O", 0.8987, 0.8416, 0.313], ["O", 0.7308, 0.9154, 0.4734], ["Hf", 0.2423, 0.296, 0.7031], ["O", 0.6527, 0.9787, 0.9266], ["O", 0.7043, 0.2045, 0.0472], ["Hf", 0.4576, 0.7735, 0.5128], ["Hf", 0.2684, 0.7733, 0.2077], ["O", 0.0912, 0.5724, 0.9834], ["O", 0.5356, 0.62, 0.4398], ["O", 0.3999, 0.5322, 0.9475], ["Hf", 0.179, 0.8906, 0.4474], ["Hf", 0.5918, 0.1367, 0.8955], ["O", 0.3537, 0.6747, 0.6105], ["Hf", 0.3259, 0.9638, 0.9426], ["O", 0.0427, 0.0461, 0.7415], ["O", 0.7885, 0.4558, 0.11], ["Hf", 0.9221, 0.5303, 0.7375], ["O", 0.0266, 0.4503, 0.1482], ["O", 0.2141, 0.0998, 0.0197], ["O", 0.8031, 0.9282, 0.1187], ["O", 0.4096, 0.81, 0.9013], ["Si", 0.0752, 0.5927, 0.1288], ["Hf", 0.7231, 0.9132, 0.2933], ["O", 0.1275, 0.8864, 0.2754], ["O", 0.9959, 0.3989, 0.813], ["O", 0.2204, 0.9983, 0.5848], ["O", 0.2442, 0.7113, 0.7899], ["O", 0.8966, 0.2476, 0.2224], ["Hf", 0.8518, 0.1158, 0.0998], ["O", 0.1003, 0.1496, 0.306], ["O", 0.3213, 0.2008, 0.1849], ["O", 0.5539, 0.1004, 0.7323], ["Hf", 0.0618, 0.3758, 0.9712], ["Hf", 0.0946, 0.7421, 0.9038], ["O", 0.1301, 0.7445, 0.5201], ["O", 0.0267, 0.0181, 0.1102], ["O", 0.4969, 0.1576, 0.3666], ["O", 0.963, 0.5263, 0.3809], ["O", 0.3783, 0.3129, 0.8326], ["Hf", 0.6428, 0.3828, 0.0499], ["O", 0.8344, 0.4665, 0.5846], ["Hf", 0.4588, 0.288, 0.2584], ["Hf", 0.3202, 0.2434, 0.9895], ["O", 0.2304, 0.3883, 0.048], ["Hf", 0.8564, 0.6762, 0.3507], ["O", 0.9585, 0.6584, 0.1915], ["Hf", 0.9509, 0.149, 0.3796], ["O", 0.1548, 0.9106, 0.9094], ["O", 0.0203, 0.0249, 0.4996], ["O", 0.7429, 0.5171, 0.3774], ["Hf", 0.0617, 0.0829, 0.912], ["O", 0.204, 0.589, 0.201], ["O", 0.3589, 0.2145, 0.6066], ["Si", 0.4557, 0.0213, 0.3648], ["O", 0.4863, 0.6453, 0.7883], ["O", 0.4152, 0.4593, 0.2842], ["O", 0.3239, 0.7852, 0.3826], ["O", 0.3085, 0.0625, 0.7989], ["O", 0.4589, 0.3417, 0.0794], ["O", 0.9386, 0.8072, 0.9621], ["O", 0.1236, 0.7531, 0.0895], ["Hf", 0.8826, 0.414, 0.2449], ["O", 0.1622, 0.2506, 0.8713], ["O", 0.5473, 0.9452, 0.2842], ["Hf", 0.4912, 0.447, 0.7998], ["O", 0.6289, 0.526, 0.9129], ["O", 0.6217, 0.7512, 0.5936], ["O", 0.3935, 0.6896, 0.1175], ["Si", 0.7481, 0.8244, 0.5809], ["O", 0.621, 0.3639, 0.2415], ["O", 0.5607, 0.5556, 0.1149], ["Si", 0.7358, 0.614, 0.8727], ["O", 0.0365, 0.6634, 0.7479]]}, "structure_after_r2scan": {"lattice_angstrom": [[11.209, 0.034, -0.093], [0.034, 11.385, -0.174], [-0.093, -0.174, 11.305]], "sites_fractional": [["Hf", 0.3976, 0.0633, 0.6577], ["O", 0.9703, 0.2261, 0.0017], ["Hf", 0.5937, 0.55, 0.286], ["Si", 0.3897, 0.7485, 0.7587], ["Hf", 0.7896, 0.8853, 0.8884], ["O", 0.9308, 0.322, 0.4325], ["O", 0.4648, 0.968, 0.5018], ["Hf", 0.975, 0.8525, 0.147], ["Si", 0.9599, 0.4491, 0.4915], ["O", 0.6982, 0.7179, 0.2749], ["Hf", 0.5136, 0.6676, 0.9728], ["O", 0.7607, 0.6101, 0.735], ["O", 0.829, 0.7115, 0.5231], ["O", 0.8146, 0.0664, 0.2937], ["O", 0.4484, 0.1062, 0.9884], ["O", 0.31, 0.0178, 0.3471], ["O", 0.575, 0.4631, 0.6431], ["Hf", 0.3512, 0.5055, 0.1141], ["O", 0.0705, 0.4844, 0.5789], ["O", 0.7991, 0.8707, 0.7108], ["O", 0.8657, 0.5236, 0.9019], ["Hf", 0.6774, 0.5712, 0.5666], ["O", 0.0944, 0.2163, 0.6042], ["Hf", 0.1903, 0.6227, 0.6356], ["Hf", 0.2051, 0.0659, 0.2026], ["O", 0.4222, 0.8654, 0.685], ["Si", 0.0886, 0.0756, 0.6132], ["O", 0.5816, 0.3149, 0.8784], ["O", 0.7012, 0.72, 0.9389], ["O", 0.8795, 0.036, 0.9243], ["O", 0.3152, 0.9248, 0.126], ["O", 0.2907, 0.4744, 0.6892], ["O", 0.8978, 0.8413, 0.3122], ["O", 0.7278, 0.9119, 0.4737], ["Hf", 0.2181, 0.312, 0.7081], ["O", 0.6432, 0.9668, 0.92], ["O", 0.7035, 0.2034, 0.0413], ["Hf", 0.4624, 0.7811, 0.5149], ["Hf", 0.2718, 0.7784, 0.2056], ["O", 0.0879, 0.5735, 0.9885], ["O", 0.5408, 0.6247, 0.4403], ["O", 0.397, 0.5318, 0.9434], ["Hf", 0.1774, 0.8913, 0.4483], ["Hf", 0.5934, 0.1313, 0.8952], ["O", 0.3599, 0.6798, 0.608], ["Hf", 0.329, 0.9629, 0.9484], ["O", 0.0348, 0.0456, 0.7385], ["O", 0.7779, 0.461, 0.1153], ["Hf", 0.9357, 0.5257, 0.7354], ["O", 0.0179, 0.4449, 0.1484], ["O", 0.2121, 0.098, 0.0226], ["O", 0.8017, 0.9248, 0.1159], ["O", 0.4154, 0.8101, 0.9046], ["Si", 0.0706, 0.5797, 0.1332], ["Hf", 0.7228, 0.9139, 0.2925], ["O", 0.1257, 0.8883, 0.2766], ["O", 0.0479, 0.4087, 0.7959], ["O", 0.2153, 0.0022, 0.5879], ["O", 0.249, 0.7146, 0.7886], ["O", 0.8939, 0.2433, 0.2208], ["Hf", 0.8508, 0.112, 0.0985], ["O", 0.0989, 0.1524, 0.3112], ["O", 0.319, 0.2039, 0.1886], ["O", 0.5514, 0.1062, 0.7293], ["Hf", 0.0584, 0.3737, 0.9688], ["Hf", 0.101, 0.7433, 0.9069], ["O", 0.1335, 0.745, 0.5205], ["O", 0.0241, 0.0201, 0.1123], ["O", 0.4934, 0.1639, 0.3731], ["O", 0.9676, 0.5287, 0.3746], ["O", 0.3582, 0.3173, 0.8335], ["Hf", 0.6337, 0.3795, 0.0448], ["O", 0.8475, 0.4737, 0.5807], ["Hf", 0.4574, 0.2924, 0.2631], ["Hf", 0.3179, 0.2387, 0.9855], ["O", 0.2249, 0.3861, 0.0469], ["Hf", 0.8585, 0.6779, 0.3482], ["O", 0.9649, 0.6636, 0.1891], ["Hf", 0.9492, 0.1514, 0.3822], ["O", 0.1557, 0.9119, 0.9046], ["O", 0.0147, 0.0205, 0.4952], ["O", 0.7459, 0.5168, 0.3769], ["Hf", 0.0591, 0.0793, 0.9099], ["O", 0.2024, 0.5923, 0.1992], ["O", 0.3359, 0.2193, 0.6174], ["Si", 0.4546, 0.0274, 0.3709], ["O", 0.4883, 0.6452, 0.7879], ["O", 0.4149, 0.4648, 0.2844], ["O", 0.3266, 0.7907, 0.3841], ["O", 0.3112, 0.0621, 0.8087], ["O", 0.4531, 0.3411, 0.0822], ["O", 0.9404, 0.7994, 0.9602], ["O", 0.1345, 0.7703, 0.0838], ["Hf", 0.8706, 0.4084, 0.2477], ["O", 0.1546, 0.239, 0.8723], ["O", 0.5454, 0.9499, 0.2879], ["Hf", 0.472, 0.4477, 0.7879], ["O", 0.6265, 0.5179, 0.9068], ["O", 0.6264, 0.7524, 0.601], ["O", 0.3954, 0.69, 0.1165], ["Si", 0.7521, 0.8254, 0.5819], ["O", 0.622, 0.3621, 0.2427], ["O", 0.5542, 0.5488, 0.1119], ["Si", 0.7429, 0.5948, 0.8764], ["O", 0.04, 0.6618, 0.746]]}, "run_times": ["r²SCAN and HSE06 on the channel's crystal in our DFT code (8 atoms): 46 s on 16 vCPUs (Intel Xeon).", "melt, quench and vibrations of the glass with PET-MAD, 6 runs (105 atoms): 2,193 to 2,435 s each on 4 vCPUs (AMD EPYC).", "r²SCAN relaxation of the glass in our DFT code, 6 runs (105 atoms): 224 to 977 s each on 16 vCPUs (AMD EPYC, Intel Xeon).", "levels of the glass in our DFT code, once with HSE06 and twice with dielectric-dependent PBE0, 6 runs (105 atoms): 405 to 776 s each on 16 vCPUs (AMD EPYC, Intel Xeon).", "melt and quench of the insulator on the channel with PET-MAD, 10 runs (235 atoms): 507 to 1,144 s each on 16 vCPUs (AMD EPYC, Intel Xeon).", "r²SCAN relaxation of the stack in our DFT code, 10 runs (235 atoms): 318 to 927 s each on 16 vCPUs (AMD EPYC, Intel Xeon)."]}